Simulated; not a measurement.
{"fragment": "O3", "formula": "O3", "covered_by": "CH3*, 6 in the cell, or 5.9 a nm²", "face": "Ru(0001)", "about": "Part of a network of reactions for the thermal atomic layer deposition of Ru on itself. The slab was cut from the crystal at rev-vdW-DF2's lattice (a = 2.711, c = 4.276 Å), and is 6.4 Å thick, with its lowest 50% of atoms held. In rev-vdW-DF2's tests of this slab with Cl, CO and an adatom, a finer k-mesh than the energies' moved an energy of adsorption by up to 0.01 eV (0.5%), a wider cell (where the site was the same) by 0.01 eV (0.6%), and more held layers by 0.07 eV (3.3%), where the percentages are of those energies' mean size.", "method": "Plane-wave PAW DFT in our DFT code. rev-vdW-DF2 made the structures and vibrations, from starts that learned potentials proposed, and r²SCAN+rVV10, optB88-vdW and RPBE are single points on those structures. optB88-vdW is close kin to rev-vdW-DF2, so their agreement shows little. RPBE has no dispersion, so it binds large fragments too weakly, to the slab and to each other. A star marks what is adsorbed. Energies are electronic, with no zero-point energy unless they say so. PET-MAD ran with D3 dispersion. The slab is Ru64, with its lowest 32 atoms held, in a cell of 1.02 nm² by 25 Å, with a dipole correction. Its k-mesh is 2×2 shifted for structures and 3×3 shifted for energies, which are extrapolated from a Gaussian smearing of 0.2 eV. Each energy had a search for lower electronic states. rev-vdW-DF2's also tested for a magnet, and the other methods have spin only where it found one. In a bond or a structure the slab's atoms are marked (s) and the layer's (l), and z is from the slab's highest atom under the layer alone. Atoms count as bonded within 1.22 times the sum of their covalent radii plus 0.1 Å, and hollows of different stacking aren't told apart. Wavenumbers are with the slab held still, so by the reduced mass the stretch of a bond to one of its atoms is too low, by up to about half where that atom is much the lighter. The layer is held still too, so the stretch of a heavy atom's bond to one of its light atoms can be several times too low. The layer's copies are spectators, and whatever the equation names is added to them. Every structure has that same count, which stay whole on the slab but are arranged anew, and its energy is taken against the layer alone, as its own search arranged it, which needn't be the lowest way. What is added can squeeze the spectators into the rest of a small cell, which can cost more than on a wide face at this coverage. Only a metal atom that is added, bare or in a complex, may bond to spectators, and not if one of its ligands is their like. Any other bond to one counts as another species, and so as another step. Whether such a layer would form, or last at a process's temperature, isn't tested here.", "the_layer_alone_in_rev-vdW-DF2": {"copies_by_their_bonds": {"C to 3 Ru": 4, "C to 2 Ru": 2}}, "known_errors": ["Against 9 binding energies of H, O and small molecules on Ru, Rh and Ir, derived from measurements, the mean absolute error was 0.33 eV (29% of the mean size) in rev-vdW-DF2, 0.49 (43%) in r²SCAN+rVV10, 0.33 (29%) in optB88-vdW and 0.29 (25%) in RPBE. In rev-vdW-DF2, all of them were too strong. RPBE's error is mostly that of NH₃ and two alkanes, which it binds too weakly or not at all. In rev-vdW-DF2, 7 differences between them of over 0.2 eV (0.61 on average) were 25% off, and 100% had the right sign. So rev-vdW-DF2 missed our pass mark (0.2 eV and 25%, with differences under 50% off and 85% right in sign). Trends between faces are barely tested. No measured case had a halogen, a precursor or a large ligand, or was on Mo or a compound.", "That check is of clean faces. Among spectators only two values were checked, water's binding among O on Ru and CO's barrier to burning among O on Rh (with 0.44 of a layer, against the measured 0.5), and the mean absolute error was 0.18 eV (20% of the mean size) in rev-vdW-DF2, 0.33 (37%) in r²SCAN+rVV10, 0.18 (21%) in optB88-vdW and 0.27 (30%) in RPBE. These are too few for a pass.", "A lower arrangement may exist. A fragment that is no step's reactant has seldom had such a start.", "Of 161 random states and tops on covered faces, a search twice as long from another seed found one lower by over 0.1 eV for 29 (18%), by 1.12 eV at most, and only a higher one for 25. It found one for 1 of the 2 that had none.", "In 14 random cases with no spin in the narrower cells, VASP's r²SCAN+rVV10 gave the saddles' heights over their two ends within 0.008 eV of this program's on average (1.0% of their mean size), and 0.04 eV at worst."], "search": "The learned potential PET-MAD relaxed 56 starts, and then 32 changes to the lowest. The starts brought the free molecule down onto the layer or into a hole in it, so a lower form may lie behind a barrier. Some were set aside, as it broke up (53 starts). Another learned potential relaxed the lowest again. DFT relaxed 6 of the proposed structures.", "reaction": "O3(g) → O3*", "its_energy_eV": {"covered": {"rev-vdW-DF2": -0.93, "r²SCAN+rVV10": -1.03, "optB88-vdW": -1.02, "RPBE": -0.48, "range": "0.55 eV, 64% of their mean size (0.10 eV without RPBE)", "signs": "agree"}}, "in_rev-vdW-DF2": {"bonded": "it lies clear of the slab", "bonds_to_the_slab_Å": "none, and the nearest contact is 3.74 Å", "own_bonds_Å": {"O1–O2": 1.31, "O2–O3": 1.35}, "bader_charge_e": -0.55, "bader_charges_e": {"O1": -0.28, "O2": 0.11, "O3": -0.38}, "work_function_eV": {"the_layer_alone": 3.84, "with_it": 5.1}, "moment_of_the_cell_μB": 0.59, "wavenumbers_cm-1": "28 60 76 94 99 142 626 839 1030", "to_the_nearest_spectators_Å": ["O3–H(l) 2.13", "O3–H(l) 2.16", "O3–H(l) 2.35"], "structure_Å": "O1 0.00 0.00 4.16; O2 0.71 -1.05 4.49; O3 1.30 -1.69 3.46; H(l) -0.52 -1.77 2.35; H(l) 1.67 -0.03 2.13; H(l) 0.59 -3.54 2.20"}, "notes": ["On the clean face it relaxed to O2* + O*."], "doubts": ["Some of these results are doubtful; see the notes after them."], "notes_on_the_results": {"doubts": ["O3* has no bond to the surface, but a Bader charge of -0.55 e in rev-vdW-DF2. The energy of such a transfer of charge depends on the cell's area, and these functionals tend to overstate it.", "In rev-vdW-DF2 5 of 6 starts of O3* didn't stay as they were. The lowest of those became 3 O*, 6.80 eV below the given state, which may be short-lived.", "On PET-MAD 53 of 56 starts of O3* broke up, so it may split where it reaches the slab, as most of those starts put it in a ready hole in the layer. Its state is only the lowest that stayed whole."]}, "run_times": ["a search for a fragment's layers with the learned potential PET-MAD (120 atoms): 2,572 s on 16 vCPUs (AMD EPYC).", "anneals by molecular dynamics, and relaxations with a learned potential, and not DFT (88 atoms): 100 s on one shared H100.", "relaxations with a learned potential, and not DFT, 2 runs (88 to 91 atoms): 2 s each on one shared H100.", "rev-vdW-DF2 relaxation of a slab in our DFT code, 16 runs (88 to 91 atoms): 51 to 705 s each on 16 vCPUs (AMD EPYC, Intel Xeon).", "rev-vdW-DF2 single point on a slab in our DFT code, with a search for lower electronic states, 7 runs (88 to 91 atoms): 25 to 1,256 s each on 16 vCPUs (AMD EPYC, Intel Xeon).", "a search for a fragment's poses with the learned potential PET-MAD (67 atoms): 125 s on 16 vCPUs (AMD EPYC).", "a search for a fragment's poses among spectators with the learned potential PET-MAD (91 atoms): 767 s on 16 vCPUs (Intel Xeon).", "r²SCAN+rVV10 single point on a slab in our DFT code, with a search for lower electronic states, 4 runs (88 to 91 atoms): 124 to 1,616 s each on 16 vCPUs (AMD EPYC, Intel Xeon).", "optB88-vdW single point on a slab in our DFT code, with a search for lower electronic states, 4 runs (88 to 91 atoms): 43 to 791 s each on 16 vCPUs (AMD EPYC, Intel Xeon).", "RPBE single point on a slab in our DFT code, with a search for lower electronic states, 4 runs (88 to 91 atoms): 45 to 196 s each on 16 vCPUs (AMD EPYC).", "rev-vdW-DF2 relaxation with a molecule's height held in our DFT code, with the learned potential PET-MAD choosing the steps, 2 runs (91 atoms): 187 to 388 s each on 16 vCPUs (AMD EPYC, Intel Xeon).", "rev-vdW-DF2 force constants of an adsorbate by finite differences in our DFT code (91 atoms): 843 s on 16 vCPUs (AMD EPYC)."]}